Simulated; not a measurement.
{"formula": "Ni3Se4O10Cl2", "space_group": "C2/m", "property": "effective masses", "method": {"name": "r²SCAN+U without spin–orbit coupling or phonons, as the bare bands' conductivity masses, averaged over each edge's carriers at 300 K", "program": "The DFT code and BoltzTraP2 26.3.1"}, "notes": ["A carrier's mass is the harmonic mean over directions.", "The distance to the next band is the least at one k-point, among the states within 0.1 eV of the edge.", "A density-of-states mass is that of one band with both spins which would hold as many carriers.", "The moments are held in their order, which a real crystal may have lost at 300 K. Another order, even of nearly the same energy, can halve or double a heavy mass.", "These masses can depend strongly on the U, and with the same U two codes differed by a quarter in one of our tests. Real carriers in such a crystal may hop as small polarons, which are left out.", "Coordinates of k are in the reciprocal axes of the conventional cell.", "The remaining notes are on the crystal's structure and ground state.", "In our tests on oxides of divalent Mn or Ni, the gap in r²SCAN with a U was mostly too narrow, by up to 1.8 eV.", "r²SCAN+U can choose the wrong magnetic order, or give one to a crystal that really has none."], "caution": "Some of these results are doubtful; see the notes after them.", "values": {"electron_mass_mₑ": 7.2, "electron_masses_by_direction_mₑ": {"at 17° from [101]": 4.5, "along b": 8.8, "at 4° from [10−1]": 13}, "electron_density_of_states_mass_mₑ": 8.1, "effective_density_of_conduction_states_at_300_K_per_cm3": 5.8e+20, "conduction_bottom_at": "near k = (0.25, 0.14, −0.39)", "distance_to_the_next_conduction_band_of_its_spin_eV": 0.0, "distance_to_the_conduction_bottom_of_the_other_spin_eV": 0.09, "hole_mass_mₑ": 1.8, "hole_masses_by_direction_mₑ": {"at 4° from the normal to the ab plane": 1.4, "at 4° from a": 1.8, "along b": 2.3}, "hole_density_of_states_mass_mₑ": 1.6, "effective_density_of_valence_states_at_300_K_per_cm3": 5.1e+19, "valence_top_at": "near k = (0.48, 0, −0.16)", "distance_to_the_next_valence_band_of_its_spin_eV": 0.13, "distance_to_the_valence_top_of_the_other_spin_eV": 0.16}, "structure": {"cell": {"a": 7.263, "b": 13.847, "c": 5.771, "beta": 106.79}, "sites": [["Ni", "2a", 0, 0, 0], ["Ni", "4h", 0, 0.1272, 0.5], ["Se", "8j", 0.1517, 0.338, 0.7769], ["Cl", "4i", 0.2031, 0, 0.7438], ["O", "4h", 0, 0.3879, 0.5], ["O", "8j", 0.1405, 0.1095, 0.2345], ["O", "8j", 0.1854, 0.2236, 0.7109]], "relaxed_in": "r²SCAN+U (U = 2.4 eV on Ni)", "starting_structure": "a calculated one from the Materials Project"}, "ground_state": {"method": "r²SCAN+U", "program": "dft", "energy_above_hull_meV_per_atom": 0, "magnetic_order": "ferrimagnetic"}, "notes_on_the_results": {"notes": ["HSE06 puts the conduction bottom at zone-boundary point k = (0, 1, 0.5), so the electrons' masses may differ from these."], "on_the_method": {"known_error": "We have no test on magnets or on bands as narrow as its electrons', whose masses depend strongly on the functional and the U, and whose real carriers often hop as small polarons."}}, "run_times": {"this_property": ["r²SCAN+U single point with band energies, 6 runs (19 atoms, 150 k-points, spin-polarised): from 23 s (bands at 2 k-points) to 69 s (bands at 320 k-points) on 16 vCPUs (AMD EPYC), summing to 4.6 min.", "BoltzTraP2, band interpolation and Boltzmann transport (19 atoms, 13 bands, 563 irreducible k-points): 9 s on 4 vCPUs (AMD EPYC).", "Together these used 74 vCPU-minutes."]}}